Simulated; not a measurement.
{"formula": "YPtAl4Ge2", "space_group": "R-3m", "property": "relaxed structure and formation energy", "method": {"name": "r²SCAN", "program": "dft", "known_error": "On alloys and other crystals with few anions or none in our tests, it missed measured formation enthalpies by 0.05 eV per atom and volumes by 1.5% on average. Its competing phases and elements may have used one too. Put on one zero, their energies agreed within 0.13 meV per atom in nine of ten, but about one magnetic run in fifty ended in another state."}, "notes": ["A learned potential took the relaxation's first steps, and DFT finished it. No distortion of lower symmetry was looked for, except any that an order of spins or orbitals brings, so the crystal may be unstable against one.", "The values with spin–orbit coupling rest on a further run, with no atom moved. All the others leave it out.", "The hull is built from a list of measured and predicted phases of these elements, in the same method. Most of those were relaxed by a learned potential and then loosely by DFT, which in a few left the potential's cell as it was.", "In our tests the cohesive energies of 22 transition metals missed by 0.4 eV per atom on average, and a compound carries its elements' errors in proportion.", "The states at the Fermi level are averaged over about 0.1 eV.", "A label such as Al1 counts that element's sites, in the structure's order.", "The formation energy is relative to hcp Y (ferromagnetic in r²SCAN, unlike the real metal; the moments lower that metal by about 40 meV per Y atom), fcc Pt, fcc Al and diamond Ge.", "Our list of phases has no other structure of this formula, so none was compared."], "structure": {"cell": {"a": 4.154, "c": 31.251}, "sites": [["Y", "3a", 0, 0, 0], ["Pt", "3b", 0, 0, 0.5], ["Al", "6c", 0, 0, 0.1914], ["Al", "6c", 0, 0, 0.4195], ["Ge", "6c", 0, 0, 0.2777]], "relaxed_in": "r²SCAN", "before_relaxation": {"source": "a guess, made by putting other elements into another crystal's structure, and relaxing or resizing it with learned potentials", "space_group": "R-3m", "cell": {"a": 4.162, "c": 31.171}, "sites": [["Y", "3a", 0, 0, 0], ["Pt", "3b", 0, 0, 0.5], ["Al", "6c", 0, 0, 0.1915], ["Al", "6c", 0, 0, 0.4188], ["Ge", "6c", 0, 0, 0.2776]]}}, "values": {"formation_energy_eV_per_atom": -0.745, "energy_above_hull_meV_per_atom": 0, "cohesive_energy_eV_per_atom": 4.74, "band_gap_eV": 0.0, "states_at_fermi_level_per_eV_per_atom": 0.18, "unenhanced_sommerfeld_coefficient_mJ_per_K2_per_mol_of_atoms": 0.43, "density_g_per_cm3": 5.73, "volume_Å3_per_atom": 19.46, "magnetic_order": "none", "formation_energy_with_spin_orbit_eV_per_atom": -0.747, "band_gap_with_spin_orbit_eV": 0.0, "states_at_fermi_level_with_spin_orbit_per_eV_per_atom": 0.18, "dimensions_of_bonding": 3, "is_polar": false, "nearest_neighbours_Å": {"Pt–Al": 2.51, "Al–Ge": 2.58, "Y–Ge": 2.96}, "neighbours": {"Y": "6 Ge at 2.96 Å [octahedron]", "Pt": "8 Al (2 at 2.51 and 6 at 2.52 Å) [cube]", "Al1": "3 Pt at 2.52 Å, 1 Ge at 2.70 Å and 6 Al (3 at 2.85 and 3 at 2.96 Å)", "Al2": "1 Pt at 2.51 Å, 3 Ge at 2.58 Å and 3 Al at 2.96 Å", "Ge": "4 Al (3 at 2.58 and 1 at 2.70 Å) and 3 Y at 2.96 Å"}, "shortest_distances_of_other_pairs_Å": {"Y–Al": 3.61}, "lowest_mixture_of_other_formulas": [{"formula": "Y2PtAl6Ge4", "space_group": "R-3m", "share_of_atoms": 0.812, "formation_energy_eV_per_atom": -0.648, "structure_is_by_analogy": true}, {"formula": "PtAl2", "space_group": "Fm-3m", "share_of_atoms": 0.188, "formation_energy_eV_per_atom": -0.966, "structure_is_from": "the Materials Project"}], "energy_above_that_mixture_meV_per_atom": -38}, "notes_on_the_results": {"notes": ["The relaxed crystal is itself among the listed phases, one built by analogy with a form of ErAuAl₄Ge₂.", "No moments survive from a start with parallel spins."]}, "run_times": {"relaxation_and_ground_state": ["The learned potential PET-MAD, first guess at the structure, which DFT may not use (8 atoms): 12 s on 4 vCPUs (Intel Xeon).", "r²SCAN single point, 4 runs (8 atoms): from 8 s (100 k-points, spin-polarised) to 15 s (722 k-points) on 4 vCPUs (AMD EPYC), summing to 45 s.", "r²SCAN relaxation (8 atoms, 338 k-points, 5 steps): 8 s on 16 vCPUs (AMD EPYC).", "r²SCAN single point with band energies (8 atoms, 392 k-points, bands at 180 k-points): 10 s on 16 vCPUs (AMD EPYC).", "r²SCAN single point with density of states (8 atoms, 121 k-points, 968-point k-mesh for the density of states): 11 s on 4 vCPUs (AMD EPYC).", "r²SCAN+SOC single point with density of states (8 atoms, 121 k-points, 968-point k-mesh for the density of states): 12 s on 16 vCPUs (AMD EPYC).", "Together these used 13 vCPU-minutes."]}}